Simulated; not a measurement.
{"formula": "Sr2Zn3InAl4", "space_group": "P-4m2", "property": "Bader charges", "method": {"name": "r²SCAN, with Bader's analysis of the density", "program": "our DFT code", "known_error": "In our tests on over 100 crystals, our DFT code's and VASP's mean charges of an element differed by 0.01 e in the median, and by about 0.3 e at most, in perchlorates, where our DFT code's match a calculation with all the electrons."}, "notes": ["Sites are numbered by element in the order of the structure's list, and are given only where an element's atoms differ by 0.05 e or more.", "A Bader charge is not an oxidation state: in a salt it's usually smaller, and in an alloy it also counts how the atoms share the space.", "Our own script averages the atoms' charges, and gives any maximum of the density on a bond between two like atoms of a non-metal or metalloid to those atoms.", "Electrons between the atoms, as in an electride, count as an atom's unless the density has a maximum there."], "structure": {"cell": {"a": 4.347, "c": 11.406}, "sites": [["Sr", "2g", 0, 0.5, 0.2571], ["Zn", "1a", 0, 0, 0], ["Zn", "2g", 0, 0.5, 0.6314], ["In", "1b", 0.5, 0.5, 0], ["Al", "1c", 0.5, 0.5, 0.5], ["Al", "1d", 0, 0, 0.5], ["Al", "2g", 0, 0.5, 0.8553]], "relaxed_in": "r²SCAN", "starting_structure": "a calculated one from the Alexandria database"}, "values": {"mean_charges_e": {"Sr": 1.33, "Zn": -1.14, "In": -0.91, "Al": 0.42}, "charges_of_unlike_sites_e": {"Zn1": -0.57, "Zn2": -1.42, "Al1": 0.51, "Al2": 0.51, "Al3": 0.32}, "mean_basin_volumes_Å3": {"Sr": 19.4, "Zn": 24.9, "In": 29.1, "Al": 18.2}}, "ground_state": {"method": "r²SCAN", "program": "our DFT code", "energy_above_hull_meV_per_atom": 42, "magnetic_order": "none"}, "run_times": {"this_property": ["Our DFT code, r²SCAN single point with Bader charges (10 atoms, 384 k-points): 41 s on 4 vCPUs (AMD EPYC)."]}}